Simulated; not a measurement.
{"formula": "Pb3VBr2Cl6", "space_group": "C2/m", "property": "magnetic ground state among collinear orders", "method": {"name": "r²SCAN+U+rVV10 (U = 1 eV on V)", "program": "dft", "known_error": "On oxides and halides with a U in our tests, it told rightly whether a magnet has a net moment or is an antiferromagnet in 158 of 184, missed measured ordered moments by 0.3 μB on average, and gave an order to 10 of 11 that really have none. Its competing phases and elements may have used any of our builds. Put on one zero, their energies agreed within 0.13 meV per atom in nine of ten, but about one magnetic run in fifty ended in another state."}, "notes": ["The moments are spins alone, and a site's is that within a sphere whose radius is about 0.4 of its atom's shortest bond.", "The values with spin–orbit coupling rest on a further run, with no atom moved and the spins started along c. All the others leave it out.", "In our tests on five chlorides and bromides, the gap in r²SCAN with a U was up to 1.5 eV too narrow.", "With spin–orbit coupling a gap in r²SCAN+U+rVV10 is usually too narrow, so it needn't be nearer the real one than the gap without."], "caution": "Some of these results are doubtful; see the notes after them.", "values": {"magnetic_order": "antiferromagnetic", "kind_of_order_is_decided_in_this_method": true, "net_moment_μB_per_formula_unit": 0.0, "site_moments_μB": {"V": [2.5, -2.5]}, "with_spin_orbit": {"sizes_of_spin_moments_μB": {"V": 2.5}}, "without_it_on_the_same_k_points": {"sizes_of_spin_moments_μB": {"V": 2.5}}, "list_of_orders": [{"order": "the ground state's order (spins opposed in all of the V–V pairs at 6.19 Å, none at 7.97 Å and all at 8.24 Å)", "energy_meV_per_magnetic_atom": -0.7}, {"order": "spins opposed in none of the V–V pairs at 6.19 Å, all at 7.97 Å and half at 8.24 Å", "energy_meV_per_magnetic_atom": -0.6}, {"order": "spins opposed in all of the V–V pairs at 6.19 Å, all at 7.97 Å and half at 8.24 Å", "energy_meV_per_magnetic_atom": -0.6}, {"order": "spins opposed in none of the V–V pairs at 6.19 Å, none at 7.97 Å and all at 8.24 Å", "energy_meV_per_magnetic_atom": -0.4}, {"order": "parallel spins", "energy_meV_per_magnetic_atom": 0}]}, "structure": {"cell": {"a": 14.426, "b": 7.973, "c": 6.192, "beta": 91.74}, "sites": [["Pb", "2a", 0, 0, 0], ["Pb", "4f", 0.25, 0.25, 0.5], ["V", "2d", 0, 0.5, 0.5], ["Br", "4i", 0.19, 0, 0.8273], ["Cl", "4i", 0.3546, 0, 0.2698], ["Cl", "8j", 0.0712, 0.2706, 0.2742]], "relaxed_in": "r²SCAN+U+rVV10 (U = 1 eV on V)", "starting_structure": "a calculated one from the Alexandria database"}, "ground_state": {"method": "r²SCAN+U+rVV10", "program": "dft", "energy_above_hull_meV_per_atom": 95}, "notes_on_the_results": {"notes": ["By their coarse meshes of k-points, the list's energies can be several meV off.", "The lowest orders that were compared lie within 1 meV per magnetic atom of each other, so in this method the crystal would order only below about 10 K, if at all, unless other pairs of spins couple more strongly.", "Spins are opposed in all of the V–V pairs at 6.19 Å and in none at 7.97 Å. With its spins parallel, the net moment is 3.00 μB per formula unit, which counts the spin outside the spheres too.", "This is the lowest state found from seven collinear starts. The list's distances and energies, per V, are from rougher runs with fewer k-points, on the structure relaxed from parallel spins. With the full k-points, and relaxed only where that promised a gain, this state lies 0.7 meV per V below parallel spins. Relaxing this order promised next to no gain, so its structure is the one to which the parallel start relaxed. The list leaves out further states, from −0.4 up."]}}